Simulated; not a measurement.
{"material": "amorphous Ta₀.₉Y₀.₁O₂.₄ on monolayer WS₂", "family": "amorphous insulators on monolayer channels", "design": {"channel": "WS2", "host": "Ta", "guest": "Y", "share": 0.1, "nitrogen": 0}, "what": "one periodic stack of amorphous Ta₀.₉Y₀.₁O₂.₄ and monolayer WS₂, with two interfaces", "formula": "Ta29W12Y3H8O81S24", "method": "A stack is periodic, with one perfect trigonal prismatic sheet of 12 formula units between the two faces of a film of the insulator. The film was melted and quenched alone by the learned potential PET-MAD, with every mass set to 25 u, and four hydrogens on each face, which extra anions balance (two H₂O in an oxide). Restraints kept it within 21 Å, the anions apart, and each hydrogen on an anion near its face. That potential, with D3's dispersion, laid the sheet on the film and set the stack's height. Then r²SCAN+rVV10 relaxed its atoms for up to about eight steps at Γ, and r²SCAN at one other k-point lined up the sheet and the film's middle by the potentials at their atoms. The insulator's edges are medians over 6 cells of the glass alone, which PET-MAD quenched and r²SCAN relaxed. They are from PBE0 with 1/ε∞ of exact exchange, in one snapshot of PET-MAD's zero-point and 300 K vibrations. The sheet is cut from the 2H crystal, as r²SCAN+rVV10 relaxes that. Its edges are the free sheet's in HSE06, each moved as spin–orbit coupling moves r²SCAN's. The code is our DFT code, but for the crystal, the spin–orbit shifts and the glass's ε∞, which are VASP's.", "check_against_measurements": {"summary": "This method failed its check, against 20 barriers for holes by photoemission on MoS₂ and WS₂ of one or more layers. A change of insulator was 1.31 eV off (root mean square), where 0.5 was allowed and predicting no change gives 1.28. The values were 1.0 eV off, and the worst, one each of TiO₂ and ZnO, 2.5 eV. Three changes of channel on silica were 0.95 eV off, against 0.57. Six conduction edges by internal photoemission were from 0.4 eV too low to 1.4 eV too high. These figures are from before hydrogen was tethered to the anions in the melt. The channel's gap, which the barrier for electrons subtracts, is unchecked, as are the density, the permittivity and the bonds.", "properties": {}}, "caveats": ["The barriers rest on the dipoles of the film's faces, which the potential and the assumed amount of hydrogen set, and the standard errors leave that out. The potential feels no long-range field, and nothing keeps a film unpolarised. So a stack's barriers are for the film's middle, between faces whose own can differ by 2 eV. An insulator that is grown on a sheet may meet it quite differently, and its screening of the sheet's gap isn't included.", "A stack has a gap if r²SCAN gives it over 0.3 eV at its one k-point. The others are averaged in, and the mean is unsound if they are the majority.", "By our own rule, a cell is partly crystallised if its cations' strongest Bragg peak is over half a perfect crystal's. Glassy ones have 0.15 to 0.4 of it, and some lie between.", "The hybrid's gaps of these glasses can miss those of real films by about 2 eV either way. Silica's is 9.9 eV against a measured 8.9 (Afanas'ev and Stesmans, 2000).", "The quick quench leaves defects in some films, such as molecules of water, or silicon with under four anions."], "this_stack": {"electron_barrier_ev": 1.124, "hole_barrier_ev": 2.355, "r2scan_gap_at_one_k_point_ev": 2.499}, "mean_of_all_stacks": {"electron_barrier_ev": 0.688, "hole_barrier_ev": 2.789, "percent_with_a_gap": 100.0}, "partly_crystallised": false, "strongest_bragg_peak_of_the_cations": 0.235, "closest_pair_across_without_hydrogen": {"atoms": "S–O", "angstrom": 3.06}, "hydrogens_on_no_anion": 0, "oxygens_with_two_or_more_hydrogens": 2, "quench_ps": 14.1, "structure_from_learned_potential": {"lattice_angstrom": [[10.97, 0.0, 0.0], [-5.485, 9.5, 0.0], [0.0, 0.0, 27.43]], "sites_fractional": [["W", 0.1559, 0.6618, 0.0603], ["S", 0.8223, 0.3283, 0.0037], ["S", 0.8224, 0.3288, 0.1178], ["W", 0.3229, 0.9951, 0.0608], ["S", 0.989, 0.6618, 0.0035], ["S", 0.9898, 0.6622, 0.1175], ["W", 0.1557, 0.1614, 0.0615], ["S", 0.8231, 0.8291, 0.0035], ["S", 0.8218, 0.8281, 0.1173], ["W", 0.3224, 0.4951, 0.0605], ["S", 0.99, 0.1623, 0.0046], ["S", 0.9881, 0.1617, 0.1179], ["W", 0.4893, 0.8289, 0.0597], ["S", 0.1557, 0.4944, 0.0036], ["S", 0.1567, 0.4961, 0.1174], ["W", 0.4888, 0.3279, 0.061], ["S", 0.1567, 0.9962, 0.0041], ["S", 0.1561, 0.9945, 0.1179], ["W", 0.656, 0.6622, 0.06], ["S", 0.3211, 0.3265, 0.0048], ["S", 0.323, 0.33, 0.118], ["W", 0.8223, 0.9949, 0.0607], ["S", 0.489, 0.6608, 0.0029], ["S", 0.4894, 0.6636, 0.1163], ["W", 0.6561, 0.162, 0.0609], ["S", 0.3222, 0.8292, 0.0032], ["S", 0.3232, 0.8283, 0.1171], ["W", 0.8233, 0.4952, 0.0607], ["S", 0.4896, 0.1623, 0.0043], ["S", 0.489, 0.1619, 0.1179], ["W", 0.9894, 0.8284, 0.0607], ["S", 0.6553, 0.4941, 0.0039], ["S", 0.6564, 0.4962, 0.1171], ["W", 0.9888, 0.3289, 0.0609], ["S", 0.6573, 0.9963, 0.0034], ["S", 0.6554, 0.9943, 0.1173], ["O", 0.9475, 0.4885, 0.8082], ["O", 0.079, 0.4157, 0.6379], ["O", 0.3498, 0.3896, 0.5612], ["O", 0.7245, 0.6113, 0.5975], ["O", 0.086, 0.2269, 0.2671], ["Ta", 0.2088, 0.3938, 0.6864], ["Ta", 0.3141, 0.7502, 0.4866], ["O", 0.9554, 0.282, 0.3642], ["O", 0.6416, 0.2161, 0.6617], ["O", 0.7321, 0.4021, 0.5018], ["O", 0.2336, 0.5647, 0.4736], ["O", 0.7383, 0.1506, 0.7473], ["Ta", 0.5178, 0.4981, 0.6042], ["O", 0.1799, 0.801, 0.5156], ["O", 0.2385, 0.7909, 0.4285], ["O", 0.9064, 0.6814, 0.4357], ["Ta", 0.7799, 0.3034, 0.7909], ["Ta", 0.7624, 0.1829, 0.3645], ["Ta", 0.188, 0.259, 0.5276], ["O", 0.4483, 0.2521, 0.4789], ["O", 0.4485, 0.4147, 0.9095], ["O", 0.5747, 0.7108, 0.4085], ["O", 0.8458, 0.126, 0.6552], ["O", 0.4349, 0.8056, 0.3419], ["O", 0.5565, 0.6642, 0.841], ["O", 0.5547, 0.6893, 0.5893], ["O", 0.1397, 0.105, 0.8323], ["O", 0.258, 0.7223, 0.659], ["O", 0.3453, 0.7413, 0.5594], ["Ta", 0.9689, 0.0942, 0.8249], ["O", 0.3779, 0.0663, 0.5567], ["O", 0.66, 0.009, 0.4031], ["Ta", 0.7858, 0.803, 0.5664], ["O", 0.9569, 0.9648, 0.2811], ["O", 0.4686, 0.3808, 0.8086], ["Ta", 0.5189, 0.3936, 0.738], ["O", 0.0618, 0.3702, 0.5366], ["Ta", 0.7023, 0.0056, 0.481], ["O", 0.9824, 0.501, 0.44], ["O", 0.9514, 0.6126, 0.6647], ["Ta", 0.7724, 0.4619, 0.4386], ["O", 0.8504, 0.8919, 0.6307], ["O", 0.8235, 0.3125, 0.5859], ["O", 0.7066, 0.2553, 0.3121], ["O", 0.5536, 0.4464, 0.6674], ["O", 0.71, 0.6953, 0.5058], ["O", 0.7471, 0.9502, 0.5419], ["Ta", 0.1115, 0.4778, 0.8003], ["O", 0.8159, 0.8058, 0.3675], ["O", 0.7118, 0.2834, 0.4086], ["Ta", 0.9184, 0.8084, 0.314], ["O", 0.626, 0.615, 0.7515], ["O", 0.9252, 0.0998, 0.8908], ["O", 0.5942, 0.4247, 0.2925], ["O", 0.39, 0.2061, 0.7307], ["O", 0.0432, 0.1631, 0.5743], ["Ta", 0.5156, 0.537, 0.2783], ["O", 0.3298, 0.4644, 0.2933], ["O", 0.6756, 0.2353, 0.8427], ["O", 0.24, 0.6717, 0.8005], ["Y", 0.1977, 0.0442, 0.762], ["Ta", 0.7444, 0.7275, 0.4377], ["Y", 0.757, 0.4346, 0.6308], ["O", 0.5174, 0.5445, 0.2098], ["O", 0.5177, 0.8304, 0.7814], ["O", 0.4647, 0.9756, 0.7185], ["Ta", 0.1813, 0.9424, 0.5505], ["Ta", 0.4227, 0.4798, 0.8506], ["Ta", 0.9529, 0.263, 0.6031], ["O", 0.9477, 0.459, 0.2701], ["O", 0.9599, 0.2666, 0.8099], ["O", 0.3454, 0.9874, 0.8111], ["Ta", 0.9309, 0.0039, 0.687], ["O", 0.6176, 0.1104, 0.5049], ["Ta", 0.0372, 0.3735, 0.4695], ["Ta", 0.5438, 0.2297, 0.5248], ["O", 0.4442, 0.1883, 0.8951], ["O", 0.7511, 0.9033, 0.7208], ["Y", 0.1055, 0.4228, 0.3079], ["O", 0.1872, 0.8285, 0.7385], ["O", 0.8064, 0.9212, 0.4519], ["O", 0.5529, 0.9047, 0.6398], ["O", 0.508, 0.8448, 0.4769], ["O", 0.1603, 0.2994, 0.4619], ["O", 0.3607, 0.5303, 0.6426], ["O", 0.1159, 0.2031, 0.6721], ["O", 0.5615, 0.3552, 0.5807], ["Ta", 0.115, 0.7764, 0.6725], ["O", 0.7433, 0.0176, 0.3186], ["O", 0.8704, 0.2012, 0.4669], ["Ta", 0.3585, 0.862, 0.7731], ["O", 0.0064, 0.0813, 0.7535], ["Ta", 0.6588, 0.7826, 0.7788], ["O", 0.2337, 0.4431, 0.8427], ["O", 0.1816, 0.0929, 0.5131], ["Ta", 0.7962, 0.459, 0.2989], ["O", 0.1134, 0.4444, 0.7336], ["Ta", 0.0737, 0.6816, 0.393], ["Ta", 0.6433, 0.0677, 0.6871], ["Ta", 0.6003, 0.8353, 0.3567], ["O", 0.8198, 0.9005, 0.8168], ["O", 0.1647, 0.89, 0.6171], ["O", 0.6443, 0.5185, 0.4236], ["O", 0.6856, 0.381, 0.7526], ["O", 0.97, 0.8599, 0.5497], ["O", 0.8618, 0.5292, 0.3598], ["O", 0.1383, 0.5899, 0.356], ["Ta", 0.4099, 0.7308, 0.619], ["O", 0.3464, 0.4214, 0.7309], ["O", 0.075, 0.8136, 0.3458], ["O", 0.6157, 0.7196, 0.3018], ["O", 0.8377, 0.6473, 0.2729], ["O", 0.043, 0.9138, 0.6961], ["H", 0.032, 0.1203, 0.2718], ["H", 0.1812, 0.2505, 0.2598], ["H", 0.5873, 0.5443, 0.1883], ["H", 0.8172, 0.0145, 0.2997], ["H", 0.5302, 0.2045, 0.8779], ["H", 0.4466, 0.3171, 0.9061], ["H", 0.3688, 0.1273, 0.8733], ["H", 0.9389, 0.1185, 0.9252]]}, "structure_after_r2scan": {"lattice_angstrom": [[10.97, 0.0, 0.0], [-5.485, 9.5, 0.0], [0.0, 0.0, 27.43]], "sites_fractional": [["W", 0.1392, 0.6627, 0.0654], ["S", 0.806, 0.3289, 0.0082], ["S", 0.8059, 0.3294, 0.1229], ["W", 0.3056, 0.9959, 0.0656], ["S", 0.9727, 0.6629, 0.0081], ["S", 0.9728, 0.6626, 0.1227], ["W", 0.1387, 0.1621, 0.066], ["S", 0.8061, 0.8299, 0.0081], ["S", 0.8051, 0.8285, 0.1228], ["W", 0.3055, 0.4956, 0.0653], ["S", 0.9724, 0.1625, 0.0088], ["S", 0.9718, 0.1623, 0.1231], ["W", 0.4722, 0.8294, 0.065], ["S", 0.1386, 0.4954, 0.0083], ["S", 0.1394, 0.4962, 0.1227], ["W", 0.4714, 0.3285, 0.0654], ["S", 0.139, 0.9962, 0.0084], ["S", 0.1387, 0.9952, 0.123], ["W", 0.6389, 0.6631, 0.065], ["S", 0.3041, 0.3277, 0.0086], ["S", 0.3055, 0.3293, 0.123], ["W", 0.8054, 0.9956, 0.0657], ["S", 0.4718, 0.6621, 0.0077], ["S", 0.4722, 0.6636, 0.122], ["W", 0.6391, 0.1629, 0.0656], ["S", 0.3053, 0.8296, 0.008], ["S", 0.306, 0.8291, 0.1225], ["W", 0.807, 0.496, 0.0653], ["S", 0.4724, 0.1624, 0.0085], ["S", 0.4722, 0.1625, 0.1229], ["W", 0.9722, 0.829, 0.0655], ["S", 0.6393, 0.4954, 0.0082], ["S", 0.64, 0.496, 0.1215], ["W", 0.9722, 0.3292, 0.0658], ["S", 0.6396, 0.9967, 0.0082], ["S", 0.6382, 0.9954, 0.1227], ["O", 0.9556, 0.4899, 0.804], ["O", 0.0942, 0.41, 0.6282], ["O", 0.359, 0.3939, 0.5584], ["O", 0.7185, 0.595, 0.5904], ["O", 0.1019, 0.2303, 0.2789], ["Ta", 0.2081, 0.3859, 0.6825], ["Ta", 0.3076, 0.7396, 0.4857], ["O", 0.9929, 0.3138, 0.3792], ["O", 0.6524, 0.2115, 0.6582], ["O", 0.7042, 0.3988, 0.5012], ["O", 0.2359, 0.5597, 0.4651], ["O", 0.7534, 0.1577, 0.7424], ["Ta", 0.5147, 0.4924, 0.6024], ["O", 0.1589, 0.7637, 0.5185], ["O", 0.2399, 0.8054, 0.432], ["O", 0.9083, 0.6901, 0.439], ["Ta", 0.7872, 0.3059, 0.787], ["Ta", 0.7897, 0.1945, 0.3772], ["Ta", 0.2272, 0.2441, 0.5132], ["O", 0.4107, 0.2607, 0.4892], ["O", 0.448, 0.414, 0.9085], ["O", 0.5769, 0.7147, 0.4058], ["O", 0.8572, 0.1229, 0.6476], ["O", 0.4684, 0.803, 0.3273], ["O", 0.5644, 0.6638, 0.8382], ["O", 0.5606, 0.6881, 0.5902], ["O", 0.1442, 0.1084, 0.8283], ["O", 0.2587, 0.7233, 0.6559], ["O", 0.3455, 0.726, 0.5567], ["Ta", 0.9728, 0.095, 0.821], ["O", 0.3637, 0.0493, 0.549], ["O", 0.6517, 0.0083, 0.4026], ["Ta", 0.7742, 0.7949, 0.5659], ["O", 0.9649, 0.9625, 0.2798], ["O", 0.4724, 0.3821, 0.8061], ["Ta", 0.522, 0.3923, 0.7354], ["O", 0.0352, 0.3628, 0.5255], ["Ta", 0.6951, 0.0045, 0.4818], ["O", 0.9811, 0.5081, 0.443], ["O", 0.9528, 0.6136, 0.6613], ["Ta", 0.7742, 0.4678, 0.4402], ["O", 0.8467, 0.8797, 0.6288], ["O", 0.8319, 0.3079, 0.5839], ["O", 0.7463, 0.2631, 0.3206], ["O", 0.5566, 0.4439, 0.6653], ["O", 0.6984, 0.696, 0.5041], ["O", 0.7468, 0.9542, 0.5423], ["Ta", 0.1179, 0.4772, 0.7944], ["O", 0.8325, 0.8302, 0.3731], ["O", 0.7095, 0.2895, 0.4111], ["Ta", 0.9043, 0.8043, 0.3136], ["O", 0.6232, 0.6157, 0.7471], ["O", 0.9237, 0.0964, 0.8863], ["O", 0.6144, 0.4212, 0.2953], ["O", 0.3962, 0.2042, 0.7279], ["O", 0.0804, 0.179, 0.5626], ["Ta", 0.5426, 0.5398, 0.2842], ["O", 0.3617, 0.4728, 0.3046], ["O", 0.6818, 0.2342, 0.8382], ["O", 0.2461, 0.6703, 0.7898], ["Y", 0.2004, 0.0445, 0.7583], ["Ta", 0.7471, 0.7339, 0.4372], ["Y", 0.7632, 0.4286, 0.6269], ["O", 0.5225, 0.542, 0.2167], ["O", 0.5265, 0.8379, 0.7823], ["O", 0.4793, 0.9759, 0.7155], ["Ta", 0.1608, 0.9178, 0.5447], ["Ta", 0.4278, 0.4803, 0.8487], ["Ta", 0.9691, 0.2605, 0.5922], ["O", 0.9791, 0.4653, 0.2763], ["O", 0.9675, 0.2685, 0.8063], ["O", 0.348, 0.9886, 0.8077], ["Ta", 0.9309, 0.0037, 0.6836], ["O", 0.6176, 0.1196, 0.5052], ["Ta", 0.041, 0.37, 0.4592], ["Ta", 0.5283, 0.2226, 0.5266], ["O", 0.453, 0.1866, 0.8928], ["O", 0.7481, 0.9098, 0.7166], ["Y", 0.1403, 0.4421, 0.317], ["O", 0.1989, 0.8398, 0.733], ["O", 0.8015, 0.9256, 0.4533], ["O", 0.5541, 0.9018, 0.6359], ["O", 0.5036, 0.8479, 0.4772], ["O", 0.1718, 0.2956, 0.4567], ["O", 0.3684, 0.5323, 0.6425], ["O", 0.12, 0.1953, 0.6676], ["O", 0.5535, 0.33, 0.5839], ["Ta", 0.1149, 0.7796, 0.6688], ["O", 0.7875, 0.0416, 0.3291], ["O", 0.8593, 0.1947, 0.456], ["Ta", 0.3671, 0.8676, 0.7691], ["O", 0.0062, 0.0821, 0.7494], ["Ta", 0.661, 0.7825, 0.7769], ["O", 0.2418, 0.4477, 0.8374], ["O", 0.162, 0.0524, 0.4997], ["Ta", 0.8213, 0.4616, 0.3012], ["O", 0.1074, 0.4343, 0.7273], ["Ta", 0.0736, 0.6932, 0.3955], ["Ta", 0.6582, 0.0647, 0.6832], ["Ta", 0.6264, 0.8484, 0.3558], ["O", 0.8277, 0.898, 0.8117], ["O", 0.1622, 0.8939, 0.6137], ["O", 0.6507, 0.5266, 0.4199], ["O", 0.6906, 0.3825, 0.7493], ["O", 0.9571, 0.8427, 0.5476], ["O", 0.8711, 0.5348, 0.3628], ["O", 0.1504, 0.607, 0.3608], ["Ta", 0.4087, 0.7266, 0.618], ["O", 0.3427, 0.4103, 0.7277], ["O", 0.0634, 0.8132, 0.3479], ["O", 0.6712, 0.7295, 0.3037], ["O", 0.8574, 0.643, 0.2731], ["O", 0.041, 0.911, 0.6941], ["H", 0.0521, 0.1235, 0.2773], ["H", 0.1981, 0.2582, 0.2714], ["H", 0.5818, 0.5337, 0.1921], ["H", 0.8491, 0.0493, 0.3022], ["H", 0.5386, 0.2054, 0.875], ["H", 0.45, 0.321, 0.9058], ["H", 0.3781, 0.1232, 0.8712], ["H", 0.8817, 0.079, 0.9179]]}, "definitions": "The barrier for holes is the channel's valence edge less the insulator's, and that for electrons is the insulator's conduction edge less the channel's. By our own rule, the glass's valence edge passes over one filled level for every 20 anions, which in oxides usually puts it 0.2 to 0.7 eV under the highest, and with nitrogen can put it further. Its conduction edge passes over up to as many empty levels that are spread over fewer than ten atoms.", "run_times": ["r²SCAN and HSE06 on the channel in our DFT code, 2 runs (3 to 12 atoms): 22 to 28 s each on 16 vCPUs (AMD EPYC, Intel Xeon).", "melt, quench and vibrations of the glass with PET-MAD, 6 runs (102 atoms): 2,096 to 2,597 s each on 4 vCPUs (AMD EPYC).", "r²SCAN relaxation of the glass in our DFT code, 6 runs (102 atoms): 348 to 755 s each on 16 vCPUs (AMD EPYC).", "levels of the glass in our DFT code, once with HSE06 and twice with dielectric-dependent PBE0, 6 runs (102 atoms): 241 to 563 s each on 16 vCPUs (AMD EPYC).", "melt and quench of the film with PET-MAD, 16 runs (121 atoms): 1,140 to 2,093 s each on 4 vCPUs (AMD EPYC, Intel Xeon).", "relaxation of the sheet on the film with PET-MAD and D3, 16 runs (157 atoms): 261 to 845 s each on 4 vCPUs (AMD EPYC, Intel Xeon).", "r²SCAN+rVV10 relaxation of the stack in our DFT code, 16 runs (157 atoms): 61 to 223 s each on 16 vCPUs (AMD EPYC, Intel Xeon)."]}